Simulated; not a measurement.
{"formula": "BaCa2(AsO4)2", "space_group": "R-3", "property": "elastic stiffness", "method": {"name": "r²SCAN, from the stresses under strains of about 1% with the atoms relaxed, at 0 K", "program": "dft", "known_error": "In our tests of r²SCAN on semiconductors and insulators without moments, the bulk modulus was typically 6% from the measured one (167 crystals), and the shear modulus 4%, mostly too high (57)."}, "notes": ["The constants are the independent ones, in Voigt's notation, with x along a and y in the plane of a and b.", "The first three moduli are a polycrystal's, as Hill's means of Reuss's and Voigt's bounds, and they give the sound speeds and the Debye temperature. The hydrostatic bulk modulus is a single crystal's, in the limit of zero pressure. The minimum conductivity is Cahill's estimate of what vibrations alone would carry in the same solid fully disordered, at high temperature, and isn't the crystal's.", "An elastically stable crystal can still have unstable vibrations.", "The remaining notes are on the crystal's structure and ground state.", "The gap in r²SCAN is typically 20 to 30% too narrow, by our tests."], "structure": {"cell": {"a": 5.529, "c": 19.916}, "sites": [["Ba", "3a", 0, 0, 0], ["Ca", "6c", 0, 0, 0.2009], ["As", "6c", 0, 0, 0.4111], ["O", "6c", 0, 0, 0.3266], ["O", "18f", 0.0118, 0.4243, 0.227]], "relaxed_in": "r²SCAN", "starting_structure": "a calculated one, made by putting other elements into a structure from the Materials Project or the Crystallography Open Database and relaxing it with the learned potential PET-OMat"}, "values": {"bulk_modulus_GPa": 88.1, "shear_modulus_GPa": 37.6, "young_modulus_GPa": 98.7, "poisson_ratio": 0.31, "elastically_stable": true, "elastic_constants_GPa": {"C11": 139, "C12": 71.1, "C13": 57.5, "C33": 143, "C44": 50.2, "C14": -19.4, "C15": -6.5}, "density_g_per_cm3": 4.68, "hydrostatic_bulk_modulus_GPa": 88.1, "bulk_modulus_bounds_GPa": [88.1, 88.2], "shear_modulus_bounds_GPa": [32.6, 42.6], "universal_anisotropy_index": 1.5, "bulk_over_shear_modulus": 2.35, "young_moduli_along_x_y_z_GPa": [78.2, 78.2, 112], "linear_compressibilities_along_x_y_z_per_TPa": [3.65, 3.65, 4.06], "longitudinal_sound_speed_km_per_s": 5.43, "transverse_sound_speed_km_per_s": 2.83, "mean_sound_speed_km_per_s": 3.17, "debye_temperature_K": 396, "minimum_lattice_thermal_conductivity_W_per_m_K": 1.1}, "ground_state": {"method": "r²SCAN", "program": "dft", "energy_above_hull_meV_per_atom": 19, "magnetic_order": "none"}, "run_times": {"this_property": ["r²SCAN relaxation in a fixed cell for the elastic constants, 5 runs (13 atoms, 128 k-points): from 7 s (2 steps) to 19 s (5 steps) on 16 vCPUs (AMD EPYC), summing to 76 s."]}}